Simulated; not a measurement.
{"formula": "RbKFe2Se4", "space_group": "C2", "property": "electric field gradients and quadrupole couplings", "method": {"name": "r²SCAN+rVV10", "program": "dft", "known_error": "In our tests on 74 crystals, none a known magnet or with a U, 83 quadrupole couplings lay typically 10% from the measured ones, but small ones can be far off, and in four salts with nearly degenerate d orbitals Fe's Mössbauer splittings were mostly 1.6 to 3 times too large."}, "notes": ["The gradients are for atoms at rest. Vzz is the tensor's principal value of largest size. A coupling is the size of eQVzz/h, for the isotope's tabulated quadrupole moment Q (Stone, IAEA, INDC(NDS)-0833, 2021). A site's number counts its element's sites in the structure's order.", "The gradients are those of the magnetic state, whose order, uneven filling of the orbitals or slight distortion can give a site a gradient or an asymmetry that the structure's symmetry forbids. Where it makes a site's atoms differ, the largest is given. An NQR line leaves out the hyperfine field of that order, which would split it.", "The remaining notes are on the crystal's structure and ground state.", "Without a U, the gap in r²SCAN+rVV10 of a compound with moments on an open d shell can be several times too narrow.", "r²SCAN+rVV10 can choose the wrong magnetic order, or give one to a crystal that really has none."], "values": {"sites": {"Rb": {"Vzz_1e21_V_per_m2": 1.75, "asymmetry": 0.14, "isotope": "87Rb", "quadrupole_coupling_size_MHz": 5.64, "highest_NQR_line_MHz": 2.83}, "K": {"Vzz_1e21_V_per_m2": 0.59, "asymmetry": 0.43, "Vzz_axis": "at 42° to its shortest bond (to Se)", "isotope": "39K", "quadrupole_coupling_size_MHz": 0.864, "highest_NQR_line_MHz": 0.445}, "Fe1": {"Vzz_1e21_V_per_m2": -1.54, "asymmetry": 0.35}, "Fe2": {"Vzz_1e21_V_per_m2": -1.58, "asymmetry": 0.41}, "Se1": {"Vzz_1e21_V_per_m2": -10.4, "asymmetry": 0.45}, "Se2": {"Vzz_1e21_V_per_m2": -11.2, "asymmetry": 0.37}}}, "structure": {"cell": {"a": 7.307, "b": 11.813, "c": 5.662, "beta": 113.3}, "sites": [["Rb", "2a", 0, 0, 0], ["K", "2b", 0, 0.7214, 0.5], ["Fe", "2a", 0, 0.3612, 0], ["Fe", "2b", 0, 0.3552, 0.5], ["Se", "4c", 0.1968, 0.4717, 0.3551], ["Se", "4c", 0.2017, 0.2467, 0.8576]], "relaxed_in": "r²SCAN+rVV10", "starting_structure": "a calculated one from the Open Quantum Materials Database"}, "ground_state": {"method": "r²SCAN+rVV10", "program": "dft", "energy_above_hull_meV_per_atom": 2, "magnetic_order": "ferrimagnetic"}, "notes_on_the_results": {"notes": ["The remaining notes are on the crystal's structure and ground state.", "Its opposed Fe moments are equal, as in an antiferromagnet, and it counts as ferrimagnetic only because no symmetry relates their sites."]}, "run_times": {"this_property": ["r²SCAN+rVV10 single point with electric field gradients (8 atoms, 200 k-points, spin-polarised): 47 s on 16 vCPUs (Intel Xeon)."]}}